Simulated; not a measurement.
{"formula": "In3SnO6", "space_group": "R-3", "property": "lattice thermal conductivity", "of": {"temperature_K": 300}, "method": {"name": "the phonons' Boltzmann equation with three-phonon, four-phonon and isotope scattering but none by electrons, and wave-like tunnelling between branches, on forces from r²SCAN", "program": "The DFT code, phono3py 4.13 and FourPhonon 1.3, with our own scripts for the force constants", "known_error": "In our test on six metals, against the lattice's part in published calculations that have the electrons' scattering, three came within 15% and three were about 2 to 4 times too high, and four carbides and nitrides that we checked for their high values were 4 to 9 times too high."}, "notes": ["The crystal is taken as perfectly ordered, and any mixing of its elements on one kind of site, as in a solid solution, would usually lower the conductivity, and greatly if their masses differ widely.", "The conductivity is a mean over directions, for the perfect lattice as it is at 0 K, whether or not that survives to this temperature.", "The force constants were fitted to the forces in 70 randomly displaced supercells, without the long-range forces of Born charges, which need a gap.", "In r²SCAN the crystal has no gap, or one of under 0.1 eV. Heat that electrons carry, which is most of a good metal's, is left out, and so is their scattering of phonons. In our test, InAs, InSb and black phosphorus, whose calculated gaps are under 0.1 eV, came within 13% of their measured conductivities. Cu, TiC and θ-TaN came within 15% of the lattice's part in published calculations that have that scattering, but W was 4 times as high. Al was about 2 to 3.5 times as high as published even without it. TiN, HfN, TaC and NbC, which were checked for their high values, were 4 to 9 times as high as published lattice parts.", "The strongest bonds set the cubic forces' share, which says little of a loosely held atom.", "The carriers' medians are weighted by the heat that each mode carries, and that of the free path needn't be the product of the other two. These medians follow whichever modes still carry the heat, so more scattering can raise them.", "Branches are counted from the lowest at each wavevector.", "The phonons' mesh has 375 wavevectors, and a listed mode's share of the heat is that of all its equivalent wavevectors together. The modes nearest Γ also stand for the longer waves that the mesh misses, so their shares, and those of the lowest frequencies, depend on the mesh.", "Tunnelling between branches is in the conductivity, and is left out of the shares of the heat and of the medians.", "An element's sites are numbered in the order in which the structure lists them.", "The heat capacity and the diffusivity too are the vibrations' alone.", "The supercells' electrons are smeared by 0.2 eV, which weakens any anomaly that comes from the Fermi surface.", "Wavevectors q are in the reciprocal axes of the conventional cell.", "The values leave out spin–orbit coupling."], "structure": {"cell": {"a": 9.21, "c": 11.027}, "sites": [["In", "18f", 0.0396, 0.2645, 0.2116], ["Sn", "3a", 0, 0, 0], ["Sn", "3b", 0, 0, 0.5], ["O", "18f", 0.0256, 0.1854, 0.8778], ["O", "18f", 0.0274, 0.2102, 0.404]], "relaxed_in": "r²SCAN", "starting_structure": "a calculated one from the Alexandria database"}, "values": {"conductivity_W_per_m_K": 4.5, "conductivity_by_axis_W_per_m_K": {"a": 4.8, "b": 4.8, "c": 4.0}, "isotopically_pure_conductivity_W_per_m_K": 4.5, "conductivity_in_100_nm_grains_W_per_m_K": 2.9, "conductivity_by_axis_within_one_100_nm_grain_W_per_m_K": {"a": 3.1, "b": 3.1, "c": 2.6}, "frequency_below_which_heat_is_carried_in_100_nm_grains_cm-1": {"50%": 59, "90%": 154}, "percent_of_heat_by_the_lowest_three_branches_in_100_nm_grains": 69, "lattice_thermal_diffusivity_mm2_per_s": 1.8, "isochoric_heat_capacity_MJ_per_m3_K": 2.56, "heat_carriers": {"median_free_path_nm": 53, "median_speed_km_per_s": 2.8, "median_lifetime_ps": 15, "percent_of_heat_capacity_that_carries_half_the_heat": 0.44}, "frequency_below_which_heat_is_carried_cm-1": {"50%": 47, "90%": 131}, "percent_of_heat_by_frequency_cm-1": {"0 to 20": 5, "20 to 40": 29, "40 to 60": 33, "60 to 80": 11, "80 to 100": 7, "100 to 120": 3, "120 to 140": 4, "140 to 160": 3, "160 to 180": 2, "over 180": 4}, "percent_of_heat_by_branch": {"1": 22, "2": 36, "3": 22, "4": 3, "5": 2, "6": 1, "7 to 60": 14}, "modes_that_carry_the_most_heat": [{"branch": 2, "at": "q = (1/5, 0, 0)", "equivalent_wavevectors": 6, "frequency_cm-1": 26, "speed_km_per_s": 3.1, "lifetime_ps": 93, "percent_of_heat": 11.0}, {"branch": 3, "at": "q = (1/5, 0, 0)", "equivalent_wavevectors": 6, "frequency_cm-1": 47, "speed_km_per_s": 5.5, "lifetime_ps": 22, "percent_of_heat": 8.1}, {"branch": 3, "at": "q = (0, 1/5, 1/5)", "equivalent_wavevectors": 6, "frequency_cm-1": 59, "speed_km_per_s": 5.5, "lifetime_ps": 15, "percent_of_heat": 4.3}, {"branch": 2, "at": "q = (1/5, 0, 1/5)", "equivalent_wavevectors": 6, "frequency_cm-1": 31, "speed_km_per_s": 3.1, "lifetime_ps": 36, "percent_of_heat": 3.2}, {"branch": 3, "at": "q = (1/5, 0, 1/5)", "equivalent_wavevectors": 6, "frequency_cm-1": 57, "speed_km_per_s": 5.3, "lifetime_ps": 10, "percent_of_heat": 2.8}, {"branch": 1, "at": "q = (1/5, 0, 1/5)", "equivalent_wavevectors": 6, "frequency_cm-1": 28, "speed_km_per_s": 2.6, "lifetime_ps": 41, "percent_of_heat": 2.7}, {"branch": 2, "at": "q = (0, 0, 1/5)", "equivalent_wavevectors": 2, "frequency_cm-1": 17, "speed_km_per_s": 2.8, "lifetime_ps": 120, "percent_of_heat": 2.6}, {"branch": 1, "at": "q = (0, 0, 1/5)", "equivalent_wavevectors": 2, "frequency_cm-1": 17, "speed_km_per_s": 2.8, "lifetime_ps": 120, "percent_of_heat": 2.6}], "heat_capacity_weighted_anharmonic_linewidth_percent_of_frequency": 3.3, "cubic_forces_at_classical_thermal_displacements_percent_of_harmonic": 20, "four_phonon_percent_of_heat_carrying_phonons_scattering": 5, "tunnelling_percent_of_conductivity": 10}, "ground_state": {"method": "r²SCAN", "program": "dft", "energy_above_hull_meV_per_atom": 107, "magnetic_order": "none"}, "notes_on_the_results": {"notes": ["The conductivity would be 5% higher without four-phonon scattering, and unchanged in the relaxation-time approximation.", "Our own correction for the longest sound waves, which phono3py's mesh samples poorly, gives 17% of the conductivity.", "The grains' walls are taken to scatter every phonon. The conductivity in grains includes 0.45 W/(m K) of tunnelling, which was calculated again with the walls' scattering added to the modes' widths. The values by axis within one grain include tunnelling.", "Tunnelling isn't calculated again for the mean values without four-phonon scattering and with one isotope of each element, but is held at 0.46 W/(m K).", "By the fitted force constants, the lowest optical mode at Γ is 89 cm⁻¹, with 67% of its kinetic energy on In, 22% on Sn (18% on Sn1) and 11% on O; and the lowest mode of the waves that double the cell, at q = (1/2, 0, 1/2), is 61 cm⁻¹, with 66% of its kinetic energy on In, 22% on Sn (22% on Sn2) and 12% on O. A mode can be low because its atoms are heavy, so these shares needn't show which atom is held most loosely.", "A separate calculation of its harmonic spectrum, by frozen waves, found no imaginary mode at its own wavevectors."]}, "run_times": {"this_property": ["Drawing of randomly displaced supercells: 2 s on 4 vCPUs (Intel Xeon).", "r²SCAN single point, 74 runs: from 26 s (60 atoms, 3×3×3 k-mesh) to 1.8 min (100 atoms, 36 k-points) on 16 vCPUs, summing to 60 min.", "phono3py and FourPhonon, phonon Boltzmann transport with three-phonon scattering and randomly sampled four-phonon processes, after a fit of force constants to given forces (20 atoms, 375 three-phonon q-points): 4.3 min on 16 vCPUs (Intel Xeon).", "Together these used 17 vCPU-hours."]}}